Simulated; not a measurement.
{"property": "formation energy and charge levels of a defect in a 2D semiconductor or insulator", "host": "monolayer SnS₂ (1T)", "formula": "SnS2", "defect": "Ge on a site of Sn", "symbol": "Ge_Sn", "series": ["Atoms on a site of Sn, in monolayer SnS₂, with what is put in changing", "Monolayers with Ge on the site of a cation, with the host changing"], "method": "Plane-wave PAW DFT in our DFT code, on a free-standing monolayer that repeats only in its plane, with no symmetry and no vibrations. r²SCAN+rVV10 made 64 rough relaxations in a cell of 36 sites at one k-point, from different sites, remade bonds, random moves and net spins, and from the lowest neutral shapes among 120 relaxations in the learned potential PET-MAD and in another. r²SCAN+rVV10 relaxed the lowest few at each charge in the main cell of 108 sites at Γ, and HSE06, which has no dispersion here, relaxed the lowest few of those, and each charge's shape at the next. r²SCAN+rVV10 also tried HSE06's lowest. rev-vdW-DF2 relaxed only r²SCAN+rVV10's lowest, or failing that HSE06's. Each of these three functionals has its own lattice, which is held. Forces were brought under 0.025 eV/Å. The charges from −2 to +2 were tried. The screened hybrid is a single point on HSE06's structure. It is r²SCAN with a share of exact exchange that follows the sheet's calculated screening, from 13% at short range to 100% at long range. Spin–orbit coupling is only in the values that name it, which are single points with any moment along the normal. Each listed charge's lowest state in the main cell was tested by our DFT code's search for lower electronic states. A charged cell is corrected to a lone defect by our own form of the dielectric-slab correction (after Komsa and others, Phys. Rev. X 4, 031044), with r²SCAN+rVV10's static polarisabilities and the far atoms' potentials.", "lab_check_and_known_error": "This kind missed its lab check for levels, sites and ionisation energies, and passed it for the type of doping. The levels were measured by tunnelling in Mo and W dichalcogenides on substrates, while these sheets are free, and are themselves uncertain by 0.1 to 0.35 eV. With spin–orbit shifts added, HSE06's one-electron levels missed 21 measured depths by 0.30 eV on average (14% of the gap, against a mark of 10%), mostly by being shallower, and ordered 87% of clearly different pairs rightly. Its charge transition levels missed 12 by 0.29 eV (15%), the screened hybrid's by 0.27 (14%), and both ordered only 55% rightly. HSE06 had the measured type of doping in 24 of 26 cases, and the site, shape or spin in 10 of 14, some of them measured on thicker crystals, and two hosts' ionisation energies missed by 3% on average. Before doubtful measurements were set aside those were 25 of 29, 10 of 15 and, for three hosts, 6%. No formation energy was checked against a measurement. In r²SCAN+rVV10, and mostly in Mo and W dichalcogenides, a cell about twice as large moved formation energies and levels by 0.02 eV on average (under 1% of the mean energy or gap), though a shallow carrier's can move by 0.2. In that functional VASP repeated 49 formation energies to 0.02 eV on average (0.7% of their mean size), and 99 levels to under 0.01 eV (0.3% of the gap). In 59 cases from across this kind, a search with three times the starts found an HSE06 state that was over 0.1 eV lower (4% of a typical gap) at 10 of 195 charges, by up to 0.85 eV, though at none in a Mo or W dichalcogenide.", "definitions": "A defect counts as named while its guests stay near their sites and no other atom leaves its own by most of a bond. Other defects of the same atoms, such as swaps, weren't searched in full. Charge transition levels are thermodynamic, between the lowest shapes and spins found at each charge, and include the weakly screened energy of charging a sheet in vacuum. Of the band gaps, only the screened hybrid's and G₀W₀'s have that energy too, so a level just beyond another method's edge (a negative depth) can be inside a free sheet's gap. The screened hybrid's depths can be a few tenths of an eV too large, as its gap is mostly wider than G₀W₀'s and lacks spin–orbit coupling. A substrate or a dielectric would narrow the gap, and make donors and acceptors shallower. A carrier spreads over the cell if its mean weight on the outer half of the atoms is over 60% of that on all. A charge that is only such a carrier isn't counted, and a method that doesn't hold a charge has no value for its levels. A defect that is positive at mid-gap acts as a donor, and one that is negative as an acceptor, while a neutral one may still be a deep trap. There two charges are given where a level lies within 0.1 eV, and a neutral defect's spread carrier counts as given up. The screening length is 2π times the in-plane polarisability. One-electron levels are Kohn–Sham eigenvalues above that method's valence band, aligned by the far atoms with no charge correction. They're among the ten bands on either side of the last filled one, less those that spread over the cell. Without spin or spin–orbit coupling each holds two electrons. HSE06's solid reservoirs have r²SCAN+rVV10's cells, which are scaled to its own minimum unless they hold layers, chains or molecules. In a limit that is rich in one of the host's elements, the monolayer sets the other's, and no further compound is considered. A method in which the monolayer is unstable against its elements has no such limits. Heights count from the bent sheet, and nearest atoms are in Å from the defect's middle, with z along the normal. Moments are Hirshfeld's. A small v is a vacancy.", "notes": ["The charge +3 wasn't tried, and may be stable too."], "host_values": {"lattice_constants_Å": {"HSE06": [3.66], "r²SCAN+rVV10": [3.655], "rev-vdW-DF2": [3.683]}, "bonds_in_HSE06_Å": {"Sn–S": [2.56]}, "band_gap_eV": {"HSE06": 2.52, "screened hybrid": 3.58, "r²SCAN+rVV10": 1.95, "rev-vdW-DF2": 1.48, "r²SCAN+rVV10 with spin–orbit coupling": 1.96, "G₀W₀ from r²SCAN, on HSE06's structure": 3.38}, "valence_band_from_the_vacuum_eV": {"HSE06": -7.44, "screened hybrid": -8.03, "r²SCAN+rVV10": -7.11, "rev-vdW-DF2": -6.95, "r²SCAN+rVV10 with spin–orbit coupling": -7.11}, "static_screening_length_in_r²SCAN+rVV10_Å": 46.2, "carriers_trapped_by_the_perfect_sheet": {"about": "In the same cells and methods, the sheet with no defect was searched for a pair of holes or of electrons that traps itself, from joined atoms and broken bonds, and in HSE06 for a single carrier, from a few distortions. A positive depth means that they are lower trapped than in the band, and a negative one that the state is metastable. No barrier to trapping was calculated, and none of this was checked against a measurement.", "states": [{"carriers": "two holes", "structure_in_HSE06": "Of the host's atoms, these have drawn together: S–S from 3.66 to 2.11 Å. Of the host's atoms, these have drawn apart: S–Sn from 2.56 to 3.73 Å and S–Sn from 2.56 to 3.74 Å. The sheet bends by 0.2 Å across the cell.", "transition": "(+2/0)", "above_the_valence_band_eV": {"HSE06": 0.08, "screened hybrid": 0.51, "r²SCAN+rVV10": -0.37}}]}, "formation_energy_eV_per_formula_unit": {"HSE06": -1.36, "r²SCAN+rVV10": -1.38, "rev-vdW-DF2": -1.11}}, "formation_energy_when_neutral_eV": {"from diamond-structure Ge and α-Sn": {"HSE06": 0.81, "r²SCAN+rVV10": 0.9, "rev-vdW-DF2": 0.71}, "on the two limits": "They are lower bounds, since a guest's own compounds with the host's elements may form first, which can raise them by several eV.", "Sn-rich, with Ge from diamond-structure Ge": {"HSE06": 0.81, "r²SCAN+rVV10": 0.9, "rev-vdW-DF2": 0.71}, "S-rich, with Ge from diamond-structure Ge": {"HSE06": -0.55, "r²SCAN+rVV10": -0.48, "rev-vdW-DF2": -0.4}}, "charge_with_the_Fermi_level_at_mid_gap": {"HSE06": "0", "screened hybrid": "0", "r²SCAN+rVV10": "0", "rev-vdW-DF2": "0"}, "charges_stable_within_the_gap": {"HSE06": [2, 0], "screened hybrid": [2, 0, -1]}, "charge_transition_levels": [{"transition": "(+2/+1)", "caution": "Some of these results are doubtful; see the notes after them.", "from_the_vacuum_eV": {"HSE06": -6.57, "screened hybrid": -6.79, "r²SCAN+rVV10": -6.97, "r²SCAN+rVV10 with spin–orbit coupling": -6.96}, "above_the_valence_band_eV": {"HSE06": 0.87, "screened hybrid": 1.23, "r²SCAN+rVV10": 0.15, "r²SCAN+rVV10 with spin–orbit coupling": 0.15}, "below_the_conduction_band_eV": {"HSE06": 1.65, "screened hybrid": 2.35, "r²SCAN+rVV10": 1.81, "r²SCAN+rVV10 with spin–orbit coupling": 1.81}, "notes_on_the_results": {"caution": ["At the charge +1 the carrier is lower when spread over the cell in r²SCAN+rVV10, where a higher state that holds it is counted. In HSE06 the charge +1 is never the lowest (negative U)."]}}, {"transition": "(+1/0)", "caution": "Some of these results are doubtful; see the notes after them.", "from_the_vacuum_eV": {"HSE06": -7.56, "screened hybrid": -7.63, "r²SCAN+rVV10": -7.51, "r²SCAN+rVV10 with spin–orbit coupling": -7.51}, "above_the_valence_band_eV": {"HSE06": -0.12, "screened hybrid": 0.4, "r²SCAN+rVV10": -0.4, "r²SCAN+rVV10 with spin–orbit coupling": -0.4}, "below_the_conduction_band_eV": {"HSE06": 2.64, "screened hybrid": 3.19, "r²SCAN+rVV10": 2.35, "r²SCAN+rVV10 with spin–orbit coupling": 2.35}, "notes_on_the_results": {"caution": ["In HSE06 and the screened hybrid the perfect sheet's own level for trapped holes is deeper than this one or within 0.2 eV of it, so in this step the defect holds them little better, if at all. At the charge +1 the carrier is lower when spread over the cell in r²SCAN+rVV10, where a higher state that holds it is counted. In HSE06 the charge +1 is never the lowest (negative U)."]}}, {"transition": "(0/-1)", "caution": "Some of these results are doubtful; see the notes after them.", "from_the_vacuum_eV": {"HSE06": -4.78, "screened hybrid": -4.84, "r²SCAN+rVV10": -4.96, "r²SCAN+rVV10 with spin–orbit coupling": -4.96}, "above_the_valence_band_eV": {"HSE06": 2.66, "screened hybrid": 3.19, "r²SCAN+rVV10": 2.16, "r²SCAN+rVV10 with spin–orbit coupling": 2.16}, "below_the_conduction_band_eV": {"HSE06": -0.13, "screened hybrid": 0.39, "r²SCAN+rVV10": -0.2, "r²SCAN+rVV10 with spin–orbit coupling": -0.2}, "notes_on_the_results": {"caution": ["The defect overlaps its images, so this value depends on the cell's size. In r²SCAN+rVV10 it moves by +0.15 eV from Γ to the zone's boundary."]}}, {"transition": "(-1/-2)", "from_the_vacuum_eV": {"HSE06": -4.32, "screened hybrid": -4.34, "r²SCAN+rVV10": -4.35, "r²SCAN+rVV10 with spin–orbit coupling": -4.35}, "above_the_valence_band_eV": {"HSE06": 3.12, "screened hybrid": 3.69, "r²SCAN+rVV10": 2.77, "r²SCAN+rVV10 with spin–orbit coupling": 2.76}, "below_the_conduction_band_eV": {"HSE06": -0.59, "screened hybrid": -0.1, "r²SCAN+rVV10": -0.81, "r²SCAN+rVV10 with spin–orbit coupling": -0.81}}, {"transition": "(+2/0)", "from_the_vacuum_eV": {"HSE06": -7.06, "screened hybrid": -7.21, "r²SCAN+rVV10": -7.24, "rev-vdW-DF2": -7.13, "r²SCAN+rVV10 with spin–orbit coupling": -7.23}, "above_the_valence_band_eV": {"HSE06": 0.38, "screened hybrid": 0.82, "r²SCAN+rVV10": -0.13, "rev-vdW-DF2": -0.18, "r²SCAN+rVV10 with spin–orbit coupling": -0.12}, "below_the_conduction_band_eV": {"HSE06": 2.15, "screened hybrid": 2.77, "r²SCAN+rVV10": 2.08, "rev-vdW-DF2": 1.67, "r²SCAN+rVV10 with spin–orbit coupling": 2.08}}], "agreement_of_the_methods": "HSE06, r²SCAN+rVV10 and rev-vdW-DF2 agree on the sign of the formation energy from the elements, and span 0.19 eV, or 21% of the largest. HSE06, screened hybrid, r²SCAN+rVV10 and rev-vdW-DF2 agree on its charge at mid-gap. From the vacuum, the 3 functionals' (+2/+1) levels span 0.40 eV, or 16% of HSE06's gap. From the vacuum, the 3 functionals' (+1/0) levels span 0.12 eV, or 5% of HSE06's gap. From the vacuum, the 3 functionals' (0/-1) levels span 0.18 eV, or 7% of HSE06's gap. From the vacuum, the 3 functionals' (-1/-2) levels span 0.03 eV, or 1% of HSE06's gap. From the vacuum, the 4 functionals' (+2/0) levels span 0.18 eV, or 7% of HSE06's gap.", "states": [{"charge": 2, "method": "HSE06", "net_spin_μB": 0, "structure": "One S lies 1.56 Å along the normal and 0.71 Å sideways from a site of Sn, with 1 S at 2.03 Å and 1 Ge at 2.25 Å. From it, that site's other neighbours are 4 S at 3.18, 3.50, 3.77 and 3.81 Å. One Ge lies 0.64 Å along the normal and 0.14 Å sideways from a site of Sn, with 4 S at 2.21 (×2) and 2.25 (×2) Å. A site of S is empty, and around it Sn–Sn is 4.13 Å, against 3.66 Å in the perfect sheet. Those two sites are 2.56 Å apart. The sheet bends by 0.2 Å across the cell.", "Bader_charges_e": ["S -0.32", "Ge +1.46"], "one_electron_levels_in_the_gap_eV": {"HSE06": ["0.43: filled, 92% on S, 7% on Sn"], "r²SCAN+rVV10 with spin–orbit coupling": ["0.49 (×2): filled", "1.79 (×2): empty"]}, "charge_correction_eV": 2.41, "nearest_atoms": ["S 0.37 0.50 -1.60", "Ge -0.13 0.77 0.58", "S 1.92 1.80 -1.64", "S -0.23 2.85 1.29", "S -1.99 -0.17 1.32", "S 1.64 -0.19 1.59", "Sn -2.29 -2.41 0.14", "Sn 1.84 -2.42 0.28", "S -2.40 2.05 -1.76", "S -0.25 -3.23 1.39", "S -2.05 -4.34 -1.43", "S 3.43 -1.33 -1.29", "S 1.62 -4.32 -1.36", "S -3.83 -1.31 -1.49", "Sn 3.60 0.85 0.07", "Sn 1.61 4.04 -0.08", "Sn -2.22 4.01 -0.32", "Sn -4.01 0.98 -0.30"], "next_states_found": [{"higher_by_eV": {"HSE06": 0.15}, "net_spin_μB": 0, "structure": "One Ge lies 0.22 Å along the normal and 0.33 Å sideways from a site of Sn, with 5 S at 2.24, 2.31 (×2), 2.42 and 2.50 Å. From it, that site's other neighbours are 1 S at 3.88 Å. Of the host's atoms, these have drawn together: S–S from 3.66 to 2.10 Å. Of the host's atoms, these have drawn apart: S–Sn from 2.56 to 3.66 Å. The sheet bends by 0.2 Å across the cell."}]}, {"charge": 1, "method": "HSE06", "net_spin_μB": 1, "structure": "One Ge lies 0.28 Å along the normal and 0.29 Å sideways from a site of Sn, with 5 S at 2.26, 2.38 (×2) and 2.40 (×2) Å. From it, that site's other neighbours are 1 S at 3.36 Å.", "largest_moments_μB": ["S 0.72", "S 0.05"], "Bader_charges_e": ["Ge +1.47"], "one_electron_levels_in_the_gap_eV": {"HSE06": ["0.96: down, empty, 93% on S, 5% on Sn"], "r²SCAN+rVV10 with spin–orbit coupling": ["0.26: empty", "1.87 (×2): empty"]}, "charge_correction_eV": 0.59, "nearest_atoms": ["Ge 0.00 0.00 -0.29", "S 1.60 0.92 -1.59", "S -0.21 1.77 1.31", "S 1.43 -1.07 1.31", "S -0.32 -2.10 -1.36", "S -1.97 0.78 -1.36", "S -2.34 -1.35 1.70", "Sn 1.61 3.06 -0.05", "Sn 3.45 -0.14 -0.05", "Sn 1.56 -3.28 0.00", "Sn -2.06 2.99 -0.01", "Sn -3.93 -0.16 0.05", "Sn -2.11 -3.33 0.05"], "next_states_found": [{"higher_by_eV": {"HSE06": 0.09}, "net_spin_μB": 1, "structure": "One Ge lies 0.68 Å along the normal and 0.32 Å sideways from a site of Sn, with 4 S at 2.22, 2.24 and 2.27 (×2) Å. From it, that site's other neighbours are 2 S at 3.28 and 3.48 Å. The sheet bends by 0.2 Å across the cell."}, {"higher_by_eV": {"HSE06": 0.15}, "net_spin_μB": 1, "structure": "One S lies 1.53 Å along the normal and 0.67 Å sideways from a site of Sn, with 1 S at 2.03 Å and 1 Ge at 2.26 Å. From it, that site's other neighbours are 4 S at 3.17, 3.52, 3.74 and 3.80 Å. One Ge lies 0.68 Å along the normal and 0.19 Å sideways from a site of Sn, with 4 S at 2.22 (×3) and 2.26 Å. A site of S is empty, and around it Sn–Sn is 3.95 Å, against 3.66 Å in the perfect sheet. Those two sites are 2.56 Å apart. The sheet bends by 0.2 Å across the cell."}]}, {"charge": 0, "method": "HSE06", "net_spin_μB": 0, "structure": "One Ge lies on a site of Sn, with 6 S at 2.44 Å.", "Bader_charges_e": ["Ge +1.51"], "one_electron_levels_in_the_gap_eV": {"HSE06": [], "r²SCAN+rVV10 with spin–orbit coupling": []}, "nearest_atoms": ["Ge 0.00 0.00 0.00", "S 1.72 1.00 -1.40", "S 0.00 -1.99 -1.40", "S -1.72 1.00 -1.40", "S 1.72 -0.99 1.41", "S -1.72 -0.99 1.42", "S 0.00 1.99 1.41", "Sn 1.81 -3.13 0.01", "Sn -1.81 -3.13 0.01", "Sn -1.81 3.14 0.01", "Sn 3.62 0.00 0.00", "Sn 1.81 3.14 0.01", "Sn -3.62 0.00 0.01"]}, {"charge": -1, "method": "HSE06", "net_spin_μB": 1, "structure": "One Ge lies on a site of Sn, with 6 S at 2.55 Å.", "largest_moments_μB": ["Ge 0.19", "S 0.09", "S 0.09", "S 0.09", "S 0.09", "S 0.09", "S 0.09"], "Bader_charges_e": ["Ge +1.22"], "one_electron_levels_in_the_gap_eV": {"HSE06": ["1.94: up, filled, 70% on S, 19% on Ge, 11% on Sn", "0.12 (×2): down, filled, 92% on S, 6% on Sn", "2.44: down, empty, 66% on S, 25% on Sn, 8% on Ge"], "r²SCAN+rVV10 with spin–orbit coupling": ["1.79: filled"]}, "charge_correction_eV": 0.6, "nearest_atoms": ["Ge 0.00 0.00 -0.01", "S 1.81 1.05 -1.45", "S 0.00 -2.09 -1.45", "S -1.81 -1.04 1.44", "S 0.00 2.10 1.44", "S 1.81 -1.05 1.44", "S -1.82 1.05 -1.45", "Sn 1.80 -3.12 -0.01", "Sn 3.60 0.00 -0.01", "Sn -1.81 -3.12 0.00", "Sn -1.80 3.13 0.00", "Sn 1.80 3.13 0.00", "Sn -3.61 0.00 0.00"]}, {"charge": -2, "method": "HSE06", "net_spin_μB": 0, "structure": "One Ge lies on a site of Sn, with 6 S at 2.69 Å.", "Bader_charges_e": ["Ge +0.99"], "one_electron_levels_in_the_gap_eV": {"HSE06": ["0.26 (×2): filled, 92% on S, 5% on Sn", "1.73: filled, 71% on S, 19% on Ge, 9% on Sn"], "r²SCAN+rVV10 with spin–orbit coupling": ["0.15 (×4): filled", "1.69 (×2): filled"]}, "charge_correction_eV": 2.41, "nearest_atoms": ["Ge 0.00 0.00 0.00", "S 1.93 -1.12 1.49", "S -1.93 -1.12 1.49", "S 0.00 2.23 1.49", "S 1.94 1.12 -1.49", "S 0.00 -2.24 -1.49", "S -1.94 1.12 -1.49", "Sn -1.80 -3.12 0.00", "Sn -1.80 3.12 0.00", "Sn 1.80 -3.12 0.00", "Sn 3.60 0.00 0.00", "Sn 1.80 3.12 0.00", "Sn -3.60 0.00 0.00"]}], "run_times": ["r²SCAN+rVV10 single point in our DFT code (36 atoms): 12 s on 4 vCPUs (AMD EPYC).", "r²SCAN+rVV10 rough relaxations of the search, up to eight in turn, in our DFT code, 16 runs (36 atoms): 30 to 642 s each on 4 vCPUs (AMD EPYC, Intel Xeon).", "relaxations with a learned potential, and not DFT (36 atoms): 11 s on one shared H100.", "relaxations with the learned potential PET-MAD, and not DFT (36 atoms): 54 s on 16 vCPUs (Intel Xeon).", "r²SCAN+rVV10 single point in our DFT code, 7 runs (108 atoms): 27 to 82 s each on 16 vCPUs (AMD EPYC, Intel Xeon).", "r²SCAN+rVV10 relaxation in our DFT code, 12 runs (108 atoms): 60 to 270 s each on 16 vCPUs (AMD EPYC, Intel Xeon).", "HSE06 single point in our DFT code (108 atoms): 14 s on one H100.", "HSE06 relaxation in our DFT code, 7 runs (108 atoms): 15 to 22 s each on one H200.", "HSE06 relaxation in our DFT code, 7 runs (108 atoms): 84 to 655 s each on 16 vCPUs (AMD EPYC, AMD EPYC 9755, Intel Xeon).", "HSE06 search for a lower electronic state in our DFT code, 3 runs (108 atoms): 29 to 36 s each on one H200.", "r²SCAN+rVV10 search for a lower electronic state in our DFT code, 6 runs (108 atoms): 131 to 209 s each on 16 vCPUs (AMD EPYC, Intel Xeon).", "screened hybrid single point in our DFT code (108 atoms): 26 s on one H200.", "screened hybrid single point with a search for a lower electronic state in our DFT code, 3 runs (108 atoms): 33 to 82 s each on one H200.", "rev-vdW-DF2 single point in our DFT code (108 atoms): 23 s on 16 vCPUs (AMD EPYC).", "rev-vdW-DF2 relaxation with a search for a lower electronic state in our DFT code, 5 runs (108 atoms): 54 to 322 s each on 16 vCPUs (AMD EPYC, Intel Xeon).", "r²SCAN+rVV10 spin–orbit single point in our DFT code (108 atoms): 13 s on one H200.", "r²SCAN+rVV10 spin–orbit single point with a search for a lower electronic state in our DFT code, 4 runs (108 atoms): 12 to 24 s each on one H200.", "HSE06 search for a lower electronic state in our DFT code, 3 runs (108 atoms): 904 to 1,320 s each on 16 vCPUs (AMD EPYC).", "screened hybrid single point with a search for a lower electronic state in our DFT code, 2 runs (108 atoms): 815 to 2,434 s each on 16 vCPUs (AMD EPYC).", "r²SCAN+rVV10 spin–orbit single point with a search for a lower electronic state in our DFT code (108 atoms): 110 s on 32 vCPUs (Intel Xeon)."]}